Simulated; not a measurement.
{"formula": "La2CoPtO6", "space_group": "R-3", "property": "altermagnetism and spin splitting", "method": {"name": "r²SCAN+U (U = 2.3 eV on Co)", "program": "dft", "known_error": "Its classing of a given order agreed with a second analysis for all 137 antiferromagnets in our tests, so it is as sure as the calculated order and structure."}, "notes": ["The values leave out spin–orbit coupling.", "The remaining notes are on the crystal's structure and ground state.", "In our tests on oxides, the gap in r²SCAN with a U missed measured ones by 0.5 eV on average, and was about as often too wide as too narrow.", "r²SCAN+U can choose the wrong magnetic order, or give one to a crystal that really has none."], "structure": {"cell": {"a": 5.705, "c": 13.333}, "sites": [["La", "6c", 0, 0, 0.2511], ["Co", "3a", 0, 0, 0], ["Pt", "3b", 0, 0, 0.5], ["O", "18f", 0.0037, 0.4188, 0.2492]], "relaxed_in": "r²SCAN+U (U = 2.3 eV on Co)", "starting_structure": "a calculated one from the Alexandria database"}, "values": {"is_altermagnet": false, "largest_spin_moment_within_a_sphere_μB": 2.55}, "measured": ["Measured on La2CoPtO6 (monoclinic double perovskite, P21/c): ordered moment 2.8 μB (for Co, 12 K, neutron powder diffraction)."], "ground_state": {"method": "r²SCAN+U", "program": "dft", "energy_above_hull_meV_per_atom": 11, "magnetic_order": "antiferromagnetic"}, "notes_on_the_results": {"notes": ["In the calculated order, spins are opposed in 1/3 of the Co–Co pairs at 5.53 Å and in 2/3 at 5.70 Å. The real crystal's pattern can be another.", "It isn't an altermagnet, since a translation takes one spin's atoms to the other's, which makes the two spins' bands the same at every k-point. None of the orders that were searched is one.", "The remaining notes are on the crystal's structure and ground state.", "The crystal lies 11 meV per atom above another structure of this formula, one from our own calculations in space group P2_1/c."]}}